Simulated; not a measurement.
{"formula": "Ni3Pt", "space_group": "Imm2", "property": "optical response and colour of a metal", "method": {"name": "r²SCAN", "program": "dft", "known_error": "In our tests on 21 metals, its reflectance near 633 nm missed the measured one by 4 percentage points in the median, but by 19 to 28 in copper, TiN and AuAl₂, and in an earlier test by 38 in VN."}, "notes": ["The spectrum is that of independent particles, without local fields or spin–orbit coupling. The free electrons' damping isn't calculated, but taken as 0.1 eV. The transitions between bands are smeared by 0.1 eV, and their lifetimes, which would smooth peaks and dips, are left out.", "A reflectance is a flat surface's at normal incidence, and the colour is that of its mirror reflection in daylight. They and ε are means over polarisations. The film is free-standing and has that mean ε, and the sunlight is AM1.5G. The sphere is far smaller than the wavelength, and a value for a range is a mean over photon energy.", "These are the figures of the magnetic order that is given, and can change much with that order. The plasma energy and colour can be far off if the moments are false.", "The lowest plasmon is taken as the first energy at which ε₁ rises through zero with an ε₂ under 2, or under 5 if that zero is sharp. The strongest peak of energy loss can lie far higher. Over 8 eV ε₁ often grazes zero, so the plasmon can be many eV wide, and another zero could have counted. Its energy hasn't been tested against measurement.", "The remaining notes are on the crystal's structure and ground state.", "r²SCAN can give a metal moments that are too large, or that the real one lacks, and can choose the wrong order."], "values": {"unscreened_plasma_energy_of_free_electrons_eV": 5.5, "least_unscreened_plasma_energy_over_polarisations_eV": 4.94, "polarisation_of_plasmon_and_onset": "along a", "lowest_plasmon_eV": 23.12, "interband_onset_eV": null, "reflectance_percent": {"450 nm": 64, "550 nm": 68, "633 nm": 70, "650 nm": 70}, "permittivity_at_633_nm": {"ε1": -15, "ε2": 24}, "interband_ε2": {"0.5 eV": 122, "0.75 eV": 57, "1 eV": 39, "1.25 eV": 41, "1.5 eV": 38, "2 eV": 23, "3 eV": 12, "5 eV": 5.4}, "plasmonic_quality_−ε1/ε2_at_633_nm": 0.61, "colour_CIELAB": {"L*": 86, "a*": 0, "b*": 3, "C*": 3}, "sunlight_absorbed_by_an_opaque_piece_percent": 29, "daylight_through_a_10_nm_film_percent": 19, "width_of_hyperbolic_range_eV": 0.0, "absorption_of_a_small_sphere_in_water_um2_per_um3": {"400 to 700 nm": 14, "700 to 1350 nm": 3.3}, "mean_interband_ε2_from_800_to_2500_nm": 51}, "structure": {"cell": {"a": 2.629, "b": 8.329, "c": 4.389}, "sites": [["Ni", "2a", 0, 0, 0], ["Ni", "4d", 0, 0.2542, 0.341], ["Pt", "2b", 0, 0.5, 0.9959]], "relaxed_in": "r²SCAN", "starting_structure": "a calculated one from the Alexandria database"}, "ground_state": {"method": "r²SCAN", "program": "dft", "energy_above_hull_meV_per_atom": 74, "magnetic_order": "ferromagnetic"}, "notes_on_the_results": {"notes": ["The free electrons' plasma energy is 5.50 eV (6.1 along a, 4.9 along b and 5.3 along c). The plasmon is given for light polarised along a, where the crystal conducts best. That polarisation's ε₁ first rises through zero at 7.96 eV, but with an ε₂ of 3.2 that is too damped to count as a plasmon. With such a loss a zero counts only if its width is under a fifth of its energy, and this one's width is 5.98 eV. The lowest zero that is sharp, or has little loss, is the plasmon at 23.12 eV.", "For light polarised along a, the ε₂ of the transitions between bands is already over 1 at 0.3 eV, the lowest energy that is looked at, so no onset is given. A clear window, in which it stays under 1 just above the plasmon, is looked for only where the plasmon lies under 5 eV.", "At 633 nm, depending on the polarisation, it reflects 73% along a, 66% along b and 70% along c, a contrast of 7 points.", "The absorption of a small sphere of it in water has no strong, clear peak between 0.5 and 5 eV, but rises to 95 μm² per μm³ by 5 eV. The sphere's plasmon needs ε₁ near −3.5 and a small ε₂.", "From 7.63 eV to 8 eV, the highest that is looked at, ε₁ is negative for one polarisation and positive for another. But to count as hyperbolic it has to be larger in size than ε₂ in both, and no such range is 0.05 eV wide. Within that stretch it comes nearest at 7.92 eV, where ε is −0.04 + 3.1i along a, 0.20 + 3.2i along b and −0.20 + 3.0i along c.", "The remaining notes are on the crystal's structure and ground state.", "The crystal lies 74 meV per atom above another structure of this formula, one from the Materials Project in space group Pm-3m."]}, "run_times": {"this_property": ["r²SCAN single point with independent-particle optics (4 atoms, 5,184 k-points, 2,592-point k-mesh for the optics, 76 bands, k·p interpolation between the k-points, spin-polarised): 2.0 min on 16 vCPUs (AMD EPYC)."]}}